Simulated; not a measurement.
{"formula": "RbClO4", "space_group": "F-43m", "property": "band gap", "method": {"name": "HSE06, without phonons or spin–orbit coupling, but for the values that name the coupling", "program": "dft"}, "notes": ["The remaining notes are on the crystal's structure and ground state.", "A real form can lie above another if it is made at high pressure or temperature. DFT can also misrank two forms, as r²SCAN puts rutile above anatase, and hcp Co above bcc."], "structure": {"cell": {"a": 7.614}, "sites": [["Rb", "4a", 0, 0, 0], ["Cl", "4b", 0.5, 0.5, 0.5], ["O", "16e", 0.39, 0.39, 0.39]], "relaxed_in": "r²SCAN", "starting_structure": "a calculated one from the Materials Project"}, "values": {"band_gap_eV": 7.24, "gap_type": "direct", "valence_top_at": "Γ", "conduction_bottom_at": "Γ", "least_direct_gap_eV": 7.24, "band_gap_with_spin_orbit_eV": 7.24}, "ground_state": {"method": "r²SCAN", "program": "dft", "energy_above_hull_meV_per_atom": 53, "band_gap_eV": 6.14, "magnetic_order": "none"}, "notes_on_the_results": {"notes": ["The valence bands are as high at L, to within 0.01 eV.", "Spin–orbit coupling doesn't change the gap in r²SCAN on this structure, and so is taken not to change HSE06's.", "The remaining notes are on the crystal's structure and ground state.", "Another structure of this formula, a measured one (COD 5910290) in space group Pnma, lies 35 meV per atom below the crystal."], "on_the_method": {"known_error": "In our tests on 19 crystals other than halides to which it gave over 6 eV, HSE06 missed the measured gap, mostly an edge of absorption, by 0.65 eV on average, and was usually too narrow."}}, "run_times": {"this_property": ["HSE06 single point (6 atoms, 4×4×4 k-mesh): 7 s on 16 vCPUs (AMD EPYC).", "r²SCAN+SOC single point with band energies (6 atoms, 5×5×5 k-mesh, with a search for the band edges over many further k-points): 8 s on 16 vCPUs (AMD EPYC).", "Together these used 4.0 vCPU-minutes.", "Of these, the runs added for a study of the band edges with spin–orbit coupling (methods run: r²SCAN+SOC) used 2.1 vCPU-minutes.", "A calculation may also rest on runs that weren't added for it."]}}